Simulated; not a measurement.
{"formula": "FeBr3", "space_group": "R-3", "property": "relaxed structure and formation energy", "method": {"name": "r²SCAN+U+rVV10 (U = 2.5 eV on Fe)", "program": "dft", "known_error": "On oxides and halides with a U in our tests, it missed measured formation enthalpies by 0.03 eV per atom and volumes by 2% on average. Its competing phases and elements may have used any of our builds. Put on one zero, their energies agreed within 0.13 meV per atom in nine of ten, but about one magnetic run in fifty ended in another state."}, "notes": ["A learned potential took the relaxation's first steps, and DFT finished it. No distortion of lower symmetry was looked for, except any that an order of spins or orbitals brings, so the crystal may be unstable against one.", "The hull is built from a list of measured and predicted phases of these elements, in the same method. Most of those were relaxed by a learned potential and then loosely by DFT, which in a few left the potential's cell as it was.", "The energies of the metals with a U, and of O₂, F₂ and Cl₂, each have a shift that is fitted to measured formation enthalpies.", "The formation energy is relative to Fe's fitted energy and solid Br₂.", "Its gap is called direct or indirect in the zone of the magnetic cell, which is twice as large as the crystal's primitive cell and folds its bands.", "In our tests on five chlorides and bromides, the gap in r²SCAN with a U was up to 1.5 eV too narrow.", "r²SCAN+U+rVV10 can choose the wrong magnetic order, or give one to a crystal that really has none."], "structure": {"cell": {"a": 6.43, "c": 18.416}, "sites": [["Fe", "6c", 0, 0, 0.1664], ["Br", "18f", 0.0009, 0.3529, 0.4202]], "relaxed_in": "r²SCAN+U+rVV10 (U = 2.5 eV on Fe)", "before_relaxation": {"source": "a calculated one from the Materials Project", "space_group": "R-3", "cell": {"a": 6.482, "c": 18.952}, "sites": [["Fe", "6c", 0, 0, 0.1663], ["Br", "18f", 0.0006, 0.3575, 0.4229]]}}, "values": {"formation_energy_eV_per_atom": -0.658, "energy_above_hull_meV_per_atom": 0, "band_gap_eV": 1.72, "gap_is_direct": false, "least_direct_gap_eV": 1.81, "density_g_per_cm3": 4.47, "volume_Å3_per_atom": 27.47, "magnetic_order": "antiferromagnetic", "kind_of_order_is_decided_in_this_method": true, "net_moment_μB_per_formula_unit": 0.0, "dimensions_of_bonding": 2, "is_polar": false, "nearest_neighbours_Å": {"Fe–Br": 2.55}, "neighbours": {"Fe": "6 Br at 2.55 Å [FeBr₆ octahedron, angles 87 to 93°]", "Br": "2 Fe at 2.55 Å (93° apart)"}, "shortest_distances_of_other_pairs_Å": {"Fe–Fe": 3.71}, "lowest_mixture_of_other_formulas": [{"formula": "FeBr2", "space_group": "P-3m1", "share_of_atoms": 0.75, "formation_energy_eV_per_atom": -0.838, "structure_is_from": "the Materials Project"}, {"formula": "Br2", "share_of_atoms": 0.25}], "energy_above_that_mixture_meV_per_atom": -29}, "measured": ["Measured: density 4.5 g/cm³ (hexagonal).", "Measured: formation enthalpy -268.2 kJ/mol, or -0.6949 eV/atom (298 K).", "Measured: formation enthalpy -0.692 eV/atom (hexagonal).", "Measured: formation enthalpy -268.2 kJ/mol (298 K)."], "notes_on_the_results": {"notes": ["Through its 6 Br, Fe shares edges with 3 Fe.", "The strongest bonds, judged by their lengths, form layers, and the shortest contact between those is Br–Br at 3.82 Å.", "Another structure of this formula, one built by analogy with a form of FeCl₃, in space group P312, lies 2 meV per atom above the crystal, which counts as a tie, and has nearly the same volume.", "The relaxed crystal is itself among the listed phases, one from the Materials Project, and the Materials Project or the COD lists a sample in its space group.", "Occupations of the d shells' natural orbitals, out of 1 for each spin, with U = 2.5 eV on Fe: Fe, majority 1.00 × 5 and minority 0.39 × 2, 0.07 × 3."]}, "run_times": {"relaxation_and_ground_state": ["r²SCAN+U+rVV10 single point, 7 runs: from 5 s (8 atoms, 50 k-points, spin-polarised) to 9 s (16 atoms, 25 k-points, spin-polarised, light settings) on 4 vCPUs (AMD EPYC), summing to 49 s.", "r²SCAN+U+rVV10 single point, 4 runs (16 atoms, 32 k-points, spin-polarised, light settings): 7 to 10 s each on 16 vCPUs (AMD EPYC), summing to 35 s.", "r²SCAN+U+rVV10 relaxation, 5 runs (spin-polarised): from 5 s (8 atoms, 50 k-points, 2 steps) to 14 s (16 atoms, 100 k-points, 5 steps) on 16 vCPUs, summing to 46 s.", "r²SCAN+U+rVV10 single point (8 atoms, 50 k-points, spin-polarised): 53 s on 4 vCPUs (AMD EPYC).", "r²SCAN+U+rVV10 search for the lowest filling of the orbitals (8 atoms, 16 k-points, spin-polarised, light settings): 16 s on 4 vCPUs (AMD EPYC).", "r²SCAN+U+rVV10 single point with band energies, 3 runs (16 atoms, 100 k-points, spin-polarised): from 14 s (bands at 30 k-points) to 20 s (bands at 51 k-points) on 16 vCPUs, summing to 51 s.", "Together these used 43 vCPU-minutes."]}}